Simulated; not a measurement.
{"formula": "Zr4Nb2Ge3C3", "space_group": "C2/c", "property": "electric field gradients and quadrupole couplings", "method": {"name": "r²SCAN", "program": "dft", "known_error": "In our tests on 74 crystals, 83 quadrupole couplings of various elements lay typically 10% from the measured ones, and within 25% four times in five, though small ones can be far off."}, "notes": ["The gradients are for atoms at rest. Vzz is the tensor's principal value of largest size. A coupling is the size of eQVzz/h, for the isotope's tabulated quadrupole moment Q (Stone, IAEA, INDC(NDS)-0833, 2021). A site's number counts its element's sites in the structure's order."], "caution": "Some of these results are doubtful; see the notes after them.", "values": {"sites": {"Zr1": {"Vzz_1e21_V_per_m2": 0.84, "asymmetry": 0.64, "isotope": "91Zr", "quadrupole_coupling_size_MHz": 3.58, "highest_NQR_line_MHz": 1.01}, "Zr2": {"Vzz_1e21_V_per_m2": 0.7, "asymmetry": 0.82, "isotope": "91Zr", "quadrupole_coupling_size_MHz": 2.97, "highest_NQR_line_MHz": 0.808}, "Nb": {"Vzz_1e21_V_per_m2": 1.16, "asymmetry": 0.83, "Vzz_axis": "at 30° to its shortest bond (to C)", "isotope": "93Nb", "quadrupole_coupling_size_MHz": 9.01, "highest_NQR_line_MHz": 1.41}, "Ge1": {"Vzz_1e21_V_per_m2": -18.0, "asymmetry": 0.05, "isotope": "73Ge", "quadrupole_coupling_size_MHz": 85.4, "highest_NQR_line_MHz": 14.2}, "Ge2": {"Vzz_1e21_V_per_m2": -18.6, "asymmetry": 0.03, "isotope": "73Ge", "quadrupole_coupling_size_MHz": 88.1, "highest_NQR_line_MHz": 14.7}, "C1": {"Vzz_1e21_V_per_m2": -0.39, "asymmetry": 0.64}, "C2": {"Vzz_1e21_V_per_m2": -0.26, "asymmetry": 0.98}}}, "structure": {"cell": {"a": 9.835, "b": 5.678, "c": 13.896, "beta": 103.74}, "sites": [["Zr", "8f", 0.1161, 0.0802, 0.0973], ["Zr", "8f", 0.2156, 0.0848, 0.4027], ["Nb", "8f", 0.0568, 0.4149, 0.9156], ["Ge", "4e", 0, 0.8764, 0.25], ["Ge", "8f", 0.1459, 0.4392, 0.2492], ["C", "4c", 0.25, 0.25, 0], ["C", "8f", 0.0825, 0.2523, 0.5001]], "relaxed_in": "r²SCAN", "starting_structure": "a calculated one from the Open Quantum Materials Database"}, "ground_state": {"method": "r²SCAN", "program": "dft", "energy_above_hull_meV_per_atom": 36, "magnetic_order": "none"}, "notes_on_the_results": {"notes": ["By Löwdin's projections, Nb's d orbitals hold 4.15 electrons, and dxy + dx²−y² − (dxz + dyz)/2 − dz² is +0.02, with z along the axis of Vzz. These counts move charge from anions to cations, so they compare only between sites with like neighbours, and to about 0.03 electron. A positive imbalance makes Vzz more positive, but uneven p orbitals, which aren't counted, often outweigh it.", "At Zr1, Zr2, Ge1, Ge2, C1 and C2, a coarser mesh of k-points may change the gradient by up to a quarter, or by 0.04 × 10²¹ V/m² where it is small.", "Where the asymmetry is near 1, Vzz's sign and axis say little."]}, "run_times": {"this_property": ["r²SCAN single point with electric field gradients, 2 runs (24 atoms): 39 s (243 k-points) and 56 s (484 k-points) on 16 vCPUs (Intel Xeon).", "r²SCAN single point (24 atoms, 243 k-points): 46 s on 16 vCPUs (Intel Xeon).", "Together these used 38 vCPU-minutes."]}}